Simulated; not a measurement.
{"title": "Infrared bands of the groups that end β-Si₃N₄(0001) with 6.0 Si–H and 6.0 NH per nm²", "sort": "a face's ending", "surface": "β-Si₃N₄(0001) with 6.0 Si–H and 6.0 NH per nm²", "series": [{"series": "faces that are ended with H", "what_changes": "the surface", "here": "β-Si₃N₄(0001) with 6.0 Si–H and 6.0 NH per nm²"}], "method": {"structures": "The slab was cut from the bulk crystal, with five atomic planes. Its lowest layers are held at the bulk's places, and their cut bonds are capped with H. Its top was annealed with the learned potential PET-MAD-S 1.6, and r²SCAN+rVV10 then chose among several forms. The crystal's own narrow channels run straight through the slab, to its held back. r²SCAN+rVV10 in our DFT code relaxed the slab. The periodic cell is 13.16 by 13.16 Å at 120°, with about 10 Å of vacuum along z. For this record each method relaxed all but the 60 held atoms again, in that same cell, by our quasi-Newton optimiser on VASP's forces, to 0.015 eV/Å unless a doubt says otherwise.", "dft": "Plane-wave PAW DFT in VASP 6.6.1, with a cutoff of 520 eV, the Γ point alone, Gaussian smearing of 0.01 eV, a dipole correction, and no spin unless a note says so. A value is r²SCAN+rVV10's unless it names another method.", "vibrations": "Each method's force constants are from central differences of its forces, at ±0.03 Å, or ±0.015 Å for an H on C, N, O, F or another H. Only the atoms whose positions are listed move: the top's ending groups, and usually the atoms that hold them. The others are held in place, and atoms that a translation of the slab relates share their constants.", "bands": "A band gathers nearby modes with one assignment, and gives their summed intensity and their mean wavenumber, weighted by the intensities of r²SCAN+rVV10's modes. Another method's modes, and those with every moving H replaced by D, are matched by overlap, and left out where that is poor. Modes under 300 cm⁻¹ aren't given, nor the slab's own, nor most that are dark because like groups move out of phase. A band's coupling is the kinetic energy that the held neighbours would have as free masses, as a share of its own. It's stated from 4%, where the band is less sure, and the band is left out from 8%, or from 30% for a ligand's own motion. Some that are given still lie among the slab's own phonons, and would mix with them.", "assignments": "Our code makes the assignments, by each bond's share of the potential energy and the bends' kinetic energies. Shares are rough for bends, and for bonds in a ring or a bridge, so a name with a share under half is unsure too. “On” lists a group's bonded neighbours, and a dash says nothing of a bond's order. Symmetric and antisymmetric compare a bridge's bonds to like atoms, and otherwise the like bonds of the atom that is named first. A force constant is the Cartesian one between the bond's two atoms, along the bond, and not a valence one.", "intensities": "An intensity is the usual double-harmonic one, per mole of cells, for only the named directions of the field. The normal one is from the slope of the whole cell's dipole, so it includes the slab's screening, and is that for a field in the vacuum. The in-plane one sums both directions, from PBEsol's Born charges by perturbation theory, with no dipole correction. These are rough on so few k-points, and what their sum misses zero by is taken off the slab's own heavy atoms. ", "anharmonicity": "“With anharmonicity” is an estimate for stretches of H, which takes each bond as a Morse oscillator whose exponent is from DFT's forces at ±0.06 Å, with one exponent for all of a carbon's H. It's rough for hydrogen-bonded groups."}, "known_errors": ["Against 27 measured bands of groups on oxides and nitrides, mostly as powders or films, r²SCAN+rVV10's wavenumbers (with anharmonicity for stretches of H, and otherwise harmonic) are a median 1.5% off, or 27 cm⁻¹, with 11 too high. 25 are within 6%, and the worst is 9% off. Of 24 differences of 20 cm⁻¹ or more between like bands, 19 have the right sign, and their median error is 60%. 2 more measured bands couldn't be matched with a calculated one. 1 hadn't finished, and couldn't turn the verdict. That missed our marks, which were a median of 2.5%, nine in ten within 6%, four signs in five, and differences to 50%.", "Intensities weren't checked on surfaces. In 21 measured bands of 8 small gases, r²SCAN+rVV10's are a median 18% off, and lie between 0.7 and 1.6 times the measured ones, which are themselves unsure by 10 to 20%.", "On 10 structures, letting one more shell of atoms move moved the bands above 1200 cm⁻¹ by a median of under 0.1% (at most 0.9%), and moved or split the lower ones by a median 0.7% (at most 7.4%). The former's intensities of over 10 km/mol changed by a median of under 1% (at most 87%).", "On 10 structures, a cutoff of 800 eV with finer grids (or on a metal a finer k-mesh and semicore shells) moved the bands above 1200 cm⁻¹ by a median 0.4% (at most 0.9%), and moved or split the lower ones by a median 0.2% (at most 2.1%). The former's intensities of over 10 km/mol changed by a median 3% (at most 25%).", "Wavenumbers are unscaled, and are for this one structure at rest, with its periodic images moving in phase. Overtones, Fermi resonances, line widths, temperature, other conformers and sites, and coupling to groups that are held are all left out."], "on_this_surface": {"moving_atoms": "Si₉N₉H₁₈", "modes_given": "54 of 108", "bands": [{"assignment": "N–H stretch of NH on two Si", "at": "N97 N98 N99 N100 N101 N102 N103 N104 N105", "modes": 9, "harmonic_per_cm": {"r²SCAN+rVV10": 3536, "rev-vdW-DF2": 3431, "PBEsol": 3455}, "with_anharmonicity_per_cm": 3378, "harmonic_with_D_per_cm": 2584, "normal_intensity_km_per_mol": {"r²SCAN+rVV10": 49, "rev-vdW-DF2": 41, "PBEsol": 48}, "in_plane_intensity_km_per_mol": {"PBEsol": 30}, "bond_Å": {"r²SCAN+rVV10": 1.013, "rev-vdW-DF2": 1.022, "PBEsol": 1.022}, "force_constant_eV_per_Å2": 41.6}, {"assignment": "Si–H stretch of SiH on three N", "at": "Si85 Si86 Si87 Si88 Si89 Si90 Si91 Si92 Si93", "modes": 9, "harmonic_per_cm": {"r²SCAN+rVV10": 2218, "rev-vdW-DF2": 2152, "PBEsol": 2146}, "range_per_cm": [2215, 2226], "by_field_per_cm": {"normal": 2226, "in_plane": 2216}, "with_anharmonicity_per_cm": 2138, "harmonic_with_D_per_cm": 1595, "normal_intensity_km_per_mol": {"r²SCAN+rVV10": 310, "rev-vdW-DF2": 290, "PBEsol": 260}, "in_plane_intensity_km_per_mol": {"PBEsol": 1300}, "bond_Å": {"r²SCAN+rVV10": 1.479, "rev-vdW-DF2": 1.49, "PBEsol": 1.495}, "force_constant_eV_per_Å2": 16.2}, {"assignment": "bend of NH on two Si", "at": "N97 N98 N99 N100 N101 N102 N103 N104 N105", "share_percent": 78, "mixed_with": "antisymmetric Si–N stretch of NH on two Si (20%)", "modes": 9, "harmonic_per_cm": {"r²SCAN+rVV10": 1158, "rev-vdW-DF2": 1128, "PBEsol": 1109}, "range_per_cm": [1153, 1180], "by_field_per_cm": {"normal": 1180, "in_plane": 1156}, "normal_intensity_km_per_mol": {"r²SCAN+rVV10": 160, "rev-vdW-DF2": 150, "PBEsol": 150}, "in_plane_intensity_km_per_mol": {"PBEsol": 2500}}, {"assignment": "bend of SiH on three N", "at": "Si85 Si86 Si87 Si88 Si89 Si90 Si91 Si92 Si93", "share_percent": 49, "mixed_with": "antisymmetric Si–N stretch of NH on two Si (31%)", "coupling_percent": 4, "modes": 3, "harmonic_per_cm": {"r²SCAN+rVV10": 933, "rev-vdW-DF2": 904, "PBEsol": 895}, "harmonic_with_D_per_cm": 720, "normal_intensity_km_per_mol": {"r²SCAN+rVV10": 40, "rev-vdW-DF2": 33, "PBEsol": 15}, "in_plane_intensity_km_per_mol": {"PBEsol": 2.3}}, {"assignment": "antisymmetric Si–N stretch of NH on two Si", "at": "N97 N98 N99 N100 N101 N102 N103 N104 N105", "share_percent": 63, "mixed_with": "bend of SiH on three N (16%); bend of NH on two Si (12%)", "modes": 9, "harmonic_per_cm": {"r²SCAN+rVV10": 931, "rev-vdW-DF2": 905, "PBEsol": 901}, "range_per_cm": [902, 943], "normal_intensity_km_per_mol": {"r²SCAN+rVV10": 4.0, "rev-vdW-DF2": 13, "PBEsol": 21}, "in_plane_intensity_km_per_mol": {"PBEsol": 2200}, "bond_Å": {"r²SCAN+rVV10": 1.715, "rev-vdW-DF2": 1.724, "PBEsol": 1.723}, "force_constant_eV_per_Å2": 20.3}, {"assignment": "bend of SiH on three N", "at": "Si85 Si86 Si87 Si88 Si89 Si90 Si91 Si92 Si93", "share_percent": 73, "modes": 15, "harmonic_per_cm": {"r²SCAN+rVV10": 856, "rev-vdW-DF2": 824, "PBEsol": 809}, "range_per_cm": [831, 889], "by_field_per_cm": {"normal": 831, "in_plane": 857}, "harmonic_with_D_per_cm": 648, "normal_intensity_km_per_mol": {"r²SCAN+rVV10": 67, "rev-vdW-DF2": 62, "PBEsol": 57}, "in_plane_intensity_km_per_mol": {"PBEsol": 4500}}], "strongest_left_out_for_their_coupling": ["bend of NH on two Si", "symmetric Si–N stretch of NH on two Si"], "agreement": "rev-vdW-DF2's wavenumbers lie a mean 3.0% below r²SCAN+rVV10's, and it agrees on the order of 2 of 2 pairs of bands 20 to 200 cm⁻¹ apart. PBEsol's wavenumbers lie a mean 3.8% below r²SCAN+rVV10's, and it agrees on the order of 2 of 2 pairs of bands 20 to 200 cm⁻¹ apart.", "positions_Å": "Si85 1.56 2.20 11.75; Si86 8.14 -1.60 11.75; Si87 8.14 6.00 11.76; Si88 3.90 4.05 11.76; Si89 10.47 0.25 11.76; Si90 10.47 7.85 11.75; Si91 1.12 5.15 11.75; Si92 7.70 1.35 11.76; Si93 7.70 8.95 11.75; N97 6.43 -1.44 11.70; N98 6.43 6.16 11.70; N99 -0.14 2.36 11.70; N100 4.60 2.49 11.70; N101 11.18 -1.31 11.70; N102 11.18 6.29 11.70; N103 8.70 10.34 11.70; N104 2.12 6.54 11.70; N105 8.70 2.74 11.70; H124 4.55 1.94 12.55; H125 11.13 -1.86 12.55; H126 11.13 5.73 12.55; H127 9.20 10.57 12.55; H128 2.63 6.77 12.55; H129 9.20 2.98 12.55; H130 5.98 -1.11 12.55; H131 5.98 6.48 12.55; H132 -0.60 2.68 12.55; H133 2.01 1.40 12.92; H134 8.59 -2.40 12.92; H135 8.59 5.20 12.92; H136 4.37 4.84 12.92; H137 10.94 1.04 12.92; H138 10.94 8.64 12.92; H139 0.21 5.16 12.92; H140 6.79 1.36 12.92; H141 6.79 8.96 12.92"}, "run_times": ["r²SCAN+rVV10 relaxation in VASP, after a rough warm-up in PBEsol (141 atoms): 486 s on 32 vCPUs (AMD EPYC).", "r²SCAN+rVV10 force constants and dipole derivatives by finite differences in VASP, after a rough warm-up in PBEsol, 4 runs (141 atoms): 1,478 to 5,840 s each on 32 vCPUs (AMD EPYC).", "rev-vdW-DF2 relaxation in VASP, after a rough warm-up in PBEsol (141 atoms): 867 s on 16 vCPUs (AMD EPYC).", "rev-vdW-DF2 force constants and dipole derivatives by finite differences in VASP, after a rough warm-up in PBEsol, 4 runs (141 atoms): 1,558 to 4,564 s each on 16 vCPUs (AMD EPYC).", "PBEsol relaxation in VASP, after a rough warm-up in PBEsol (141 atoms): 372 s on 16 vCPUs (AMD EPYC).", "PBEsol force constants and dipole derivatives by finite differences in VASP, after a rough warm-up in PBEsol, 4 runs (141 atoms): 982 to 2,762 s each on 16 vCPUs (AMD EPYC, Intel Xeon).", "PBEsol Born charges by perturbation theory in VASP, after a rough warm-up in PBEsol (141 atoms): 2,355 s on 16 vCPUs (AMD EPYC)."]}